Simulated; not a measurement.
{"formula": "Y3Cu4Sn4", "space_group": "Immm", "property": "orbital make-up of the electronic states", "method": {"name": "r²SCAN, with Löwdin's projections of the states", "program": "our DFT code", "known_error": "In our tests on 61 crystals, our DFT code and VASP agreed within 0.05 eV on a centre and 1 point on a share nine times in ten, but another choice of orbitals often changes a share by 10 to 60% of itself, and typically moves a centre by 0.1 eV, or by 0.3 for an early metal's d and 0.7 for a metal's p."}, "notes": ["Our DFT code projects the states on free atoms' orbitals, made orthogonal by Löwdin's method, and our own script averages over energy, so counts and shares are approximate.", "A shell's centre is the mean energy of the middle 80% of its filled states, over all its element's atoms, and its marks are the means around their 10% and 90% points. Its count includes its share of the bonds, so a formally empty shell has one too.", "Energies are from the Fermi level, and states are counted down to −12 eV, or −17 for Y 4d, Sn 5s and Sn 5p. A shell may have gaps between its marks, so its centre is a mean and needn't be a level. Weight in a distant band can pull a mark far out, and the centre too.", "Densities of states are of both spins, and are converged to about 5%, except beside narrow peaks and in dips. Those at the Fermi level are averaged over about 0.1 eV, so beside a steep edge they take in its tail.", "The rest of the states lies in shells that aren't named, such as most elements' outer s, or in no orbital, as between the atoms. Most metals' empty p shells aren't projected on, so their neighbours' counts and shares take in part of that weight.", "The d shell of Y is wide enough to take in part of the neighbours' states, so its weight in the filled states and at the Fermi level can be too high.", "These states are calculated without spin–orbit coupling, which would split Sn 5p."], "structure": {"cell": {"a": 4.453, "b": 6.933, "c": 14.659}, "sites": [["Y", "2a", 0, 0, 0], ["Y", "4j", 0.5, 0, 0.3684], ["Cu", "8l", 0, 0.3139, 0.3296], ["Sn", "4h", 0, 0.2024, 0.5], ["Sn", "4i", 0, 0, 0.2166]], "relaxed_in": "r²SCAN", "starting_structure": "a calculated one from the Materials Project"}, "values": {"filled_shells": {"Y 4d": {"electrons_per_atom": 2.2, "centre_eV": -2.35, "lower_mark_eV": -6.9, "upper_mark_eV": -0.5}, "Cu 3d": {"electrons_per_atom": 9.7, "centre_eV": -3.17, "lower_mark_eV": -3.9, "upper_mark_eV": -2.2}, "Sn 5s": {"electrons_per_atom": 1.4, "centre_eV": -7.92, "lower_mark_eV": -9.4, "upper_mark_eV": -3.7}, "Sn 5p": {"electrons_per_atom": 3.3, "centre_eV": -2.76, "lower_mark_eV": -5.4, "upper_mark_eV": -0.8}}, "states_at_the_fermi_level_per_eV_per_atom": 0.19, "mean_states_per_eV_per_atom_in_ranges_from_the_fermi_level": {"−1.5 to 0 eV": 0.54, "−0.3 to 0 eV": 0.25, "0 to 0.3 eV": 0.16, "0 to 1.5 eV": 0.29}, "shares_at_the_fermi_level_percent": {"Y 4d": 48, "Sn 5p": 31, "Cu 3d": 12, "Sn 5s": 2, "the rest": 8}, "states_at_the_fermi_level_per_eV_per_atom_of_its_element": {"Y 4d": 0.34, "Cu 3d": 0.062, "Sn 5s": 0.01, "Sn 5p": 0.16}}, "ground_state": {"method": "r²SCAN", "program": "our DFT code", "energy_above_hull_meV_per_atom": 0, "magnetic_order": "none"}, "notes_on_the_results": {"notes": ["Within 1.5 eV of the Fermi level the density of states, per eV and atom and averaged over about 0.1 eV, is highest (0.89) at −1.30 eV. Within 1.5 eV of the Fermi level it is lowest (0.15) at +0.20 eV."]}, "run_times": {"this_property": ["Our DFT code, r²SCAN single point with density of states (11 atoms, 8×8×8 k-mesh, 16×16×16 k-mesh for the density of states): 66 s on 16 vCPUs (AMD EPYC)."]}}